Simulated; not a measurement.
{"formula": "Na2NpTaN4", "space_group": "P2/m", "property": "electric field gradients and quadrupole couplings", "method": {"name": "r²SCAN", "program": "dft", "known_error": "In our tests on 74 crystals, none a known magnet or with a U, 83 quadrupole couplings lay typically 10% from the measured ones, but small ones can be far off, and in four salts with nearly degenerate d orbitals Fe's Mössbauer splittings were mostly 1.6 to 3 times too large."}, "notes": ["The gradients are for atoms at rest. Vzz is the tensor's principal value of largest size. A coupling is the size of eQVzz/h, for the isotope's tabulated quadrupole moment Q (Stone, IAEA, INDC(NDS)-0833, 2021). A site's number counts its element's sites in the structure's order.", "Spin–orbit coupling is left out, which can move the gradients at and beside Np and Ta. In our tests it moved some heavy elements' by next to nothing, and Bi's in Bi₂Se₃ by over half.", "The gradients are those of the magnetic state, whose order, uneven filling of the orbitals or slight distortion can give a site a gradient or an asymmetry that the structure's symmetry forbids. Where it makes a site's atoms differ, the largest is given. An NQR line leaves out the hyperfine field of that order, which would split it.", "The remaining notes are on the crystal's structure and ground state.", "A partly filled 5f shell has several states in r²SCAN, and a calculation can end in one that is up to 0.1 eV per atom above the lowest, with another gap and another ranking of the magnetic orders.", "The ground state's moments on neptunium are the spins alone, without the orbital moments that spin–orbit coupling brings. The real moments on neptunium, and their order, may be quite different, or they may vanish.", "r²SCAN puts the filled 5f levels of neptunium too high and the empty ones too low, so the real gap may be much wider than r²SCAN's.", "With spin–orbit coupling a gap in r²SCAN is usually too narrow, so it needn't be nearer the real one than the gap without.", "r²SCAN can choose the wrong magnetic order, or give one to a crystal that really has none."], "structure": {"cell": {"a": 5.693, "b": 3.286, "c": 5.933, "beta": 107.67}, "sites": [["Na", "1a", 0, 0, 0], ["Na", "1e", 0.5, 0.5, 0], ["Np", "1f", 0, 0.5, 0.5], ["Ta", "1g", 0.5, 0, 0.5], ["N", "2m", 0.2519, 0, 0.6937], ["N", "2n", 0.278, 0.5, 0.3123]], "relaxed_in": "r²SCAN", "starting_structure": "a calculated one from the Alexandria database"}, "values": {"sites": {"Na1": {"Vzz_1e21_V_per_m2": -0.64, "asymmetry": 0.24, "Vzz_axis": "at 44° to its shortest bond (to N)", "isotope": "23Na", "quadrupole_coupling_size_MHz": 1.62, "highest_NQR_line_MHz": 0.817}, "Na2": {"Vzz_1e21_V_per_m2": -0.92, "asymmetry": 0.37, "Vzz_axis": "at 44° to its shortest bond (to N)", "isotope": "23Na", "quadrupole_coupling_size_MHz": 2.32, "highest_NQR_line_MHz": 1.19}, "Np": {"Vzz_1e21_V_per_m2": null}, "Ta": {"Vzz_1e21_V_per_m2": -30.2, "asymmetry": 0.61, "isotope": "181Ta", "quadrupole_coupling_size_MHz": 2315, "highest_NQR_line_MHz": 477}, "N1": {"Vzz_1e21_V_per_m2": 1.38, "asymmetry": 0.06, "isotope": "14N", "quadrupole_coupling_size_MHz": 0.682, "highest_NQR_line_MHz": 0.522}, "N2": {"Vzz_1e21_V_per_m2": -0.85, "asymmetry": 0.14, "isotope": "14N", "quadrupole_coupling_size_MHz": 0.421, "highest_NQR_line_MHz": 0.331}}}, "ground_state": {"method": "r²SCAN", "program": "dft", "energy_above_hull_meV_per_atom": 24, "magnetic_order": "antiferromagnetic"}, "notes_on_the_results": {"notes": ["In 10²¹ V/m², Vzz comes out as +56.2 (asymmetry 0.36) at Np. That isn't given as a value, since the f shell may be partly filled, and this calculation can't be relied on for which of its orbitals are filled."]}, "run_times": {"this_property": ["r²SCAN single point with electric field gradients (16 atoms, 224 k-points, spin-polarised): 51 s on 16 vCPUs (Intel Xeon)."]}}